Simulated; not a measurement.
{"formula": "Pr2Co3Ge5", "space_group": "Ibam", "property": "Bader charges", "method": {"name": "r²SCAN, with Bader's analysis of the density", "program": "our DFT code", "known_error": "In our tests on ten compounds of lanthanides with 4f in the core, our DFT code's charge on the lanthanide was 0.03 to 0.08 e higher than VASP's, and no other element's differed by more."}, "notes": ["Sites are numbered by element in the order of the structure's list, and are given only where an element's atoms differ by 0.05 e or more.", "A Bader charge is not an oxidation state: in a salt it's usually smaller, and in an alloy it also counts how the atoms share the space.", "Our own script averages the atoms' charges, and gives any maximum of the density on a bond between two like atoms of a non-metal or metalloid to those atoms.", "Electrons between the atoms, as in an electride, count as an atom's unless the density has a maximum there.", "The remaining notes are on the crystal's structure and ground state.", "Pr is calculated as trivalent, with its 4f electrons held in the core, so their moment and levels are left out. Its PAW file is pslibrary's, regenerated with an added f projector that was set by agreement with VASP.", "r²SCAN puts the magnetic metals Cr, Fe and Co too low in energy beside many of their compounds, so one that has been made can seem unstable, most of all where that element is among its competing phases.", "r²SCAN can give a metal moments that are too large, or that the real one lacks, and can choose the wrong order."], "caution": "The crystal's structure or ground state is in some doubt; see the notes after the results.", "values": {"mean_charges_e": {"Pr": 1.53, "Co": -0.35, "Ge": -0.4}, "charges_of_unlike_sites_e": {"Co1": -0.15, "Co2": -0.44, "Ge1": -0.32, "Ge2": -0.37, "Ge3": -0.48}, "mean_basin_volumes_Å3": {"Pr": 19.2, "Co": 14.2, "Ge": 18.1}}, "structure": {"cell": {"a": 9.758, "b": 11.871, "c": 5.913}, "sites": [["Pr", "8j", 0.2392, 0.3676, 0], ["Co", "4a", 0, 0, 0.25], ["Co", "8j", 0.1079, 0.6355, 0], ["Ge", "4b", 0.5, 0, 0.25], ["Ge", "8g", 0, 0.2376, 0.25], ["Ge", "8j", 0.1558, 0.0997, 0]], "relaxed_in": "r²SCAN", "starting_structure": "a calculated one from the Materials Project"}, "ground_state": {"method": "r²SCAN", "program": "our DFT code", "energy_above_hull_meV_per_atom": 11, "magnetic_order_without_4f_moments": "ferromagnetic", "kind_of_order_is_decided_in_this_method": false}, "notes_on_the_results": {"notes": ["The remaining notes are on the crystal's structure and ground state.", "The magnetic order is undecided, since the lowest states are too close to rank with confidence."]}, "run_times": {"this_property": ["Our DFT code, r²SCAN single point with Bader charges (20 atoms, 320 k-points, spin-polarised): 2.1 min on 16 vCPUs (AMD EPYC)."]}}